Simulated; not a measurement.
{"formula": "C2H6Br2S", "space_group": "P2_1/c", "property": "spin–orbit splittings at the band edges", "method": {"name": "r²SCAN with spin–orbit coupling", "program": "dft", "known_error": "In our tests on 11 semiconductors with no atom heavier than tellurium, r²SCAN's split-off energies were typically 5% under the measured ones (in Carrier and Wei, arXiv:cond-mat/0403409), while its gaps are usually too narrow, and its spin splittings have had only one test against measurement (Sakano et al., arXiv:1205.3005)."}, "notes": ["The bands, and so the gap, were made self-consistent with spin–orbit coupling, with no atom moved.", "The crystal has an inversion, which with time reversal keeps every level twofold, so no band's spins are split.", "Coordinates of k are in the reciprocal axes of the conventional cell.", "The remaining notes are on the crystal's structure and ground state.", "In a crystal of molecules, the gap in r²SCAN+rVV10 was typically 35 to 45% narrower than by G₀W₀ in our tests."], "values": {"r²SCAN_gap_without_the_coupling_eV": 2.74, "r²SCAN_gap_with_the_coupling_eV": 2.68, "valence_top_at": "Γ", "conduction_bottom_at": "near k = (0.25, 0.33, −0.02)", "valence_spin_splitting_meV": 0, "valence_spin_splitting_coefficient_α_eV_Å": 0, "conduction_spin_splitting_meV": 0, "conduction_spin_splitting_coefficient_α_eV_Å": 0}, "structure": {"cell": {"a": 7.272, "b": 7.333, "c": 11.226, "beta": 92.96}, "sites": [["C", "4e", 0.1308, 0.2266, 0.4241], ["C", "4e", 0.2861, 0.06, 0.1046], ["H", "4e", 0.0149, 0.2214, 0.4818], ["H", "4e", 0.1207, 0.1556, 0.8647], ["H", "4e", 0.1402, 0.1012, 0.3727], ["H", "4e", 0.1546, 0.085, 0.1441], ["H", "4e", 0.279, 0.5601, 0.547], ["H", "4e", 0.3971, 0.0457, 0.1727], ["S", "4e", 0.3411, 0.2489, 0.5133], ["Br", "4e", 0.2214, 0.7287, 0.3232], ["Br", "4e", 0.2964, 0.0163, 0.6534]], "relaxed_in": "r²SCAN+rVV10", "starting_structure": "a calculated one from the Materials Project"}, "ground_state": {"method": "r²SCAN+rVV10", "program": "dft", "energy_above_hull_meV_per_atom": 17, "magnetic_order": "none"}, "notes_on_the_results": {"notes": ["Without the coupling, neither edge is a threefold level that lies clear of the other bands, so no split-off energy is given."]}, "run_times": {"this_property": ["r²SCAN single point (44 atoms, 18 k-points): 14 s on 4 vCPUs (AMD EPYC).", "r²SCAN single point (44 atoms, 75 k-points): 11 s on 16 vCPUs (AMD EPYC).", "r²SCAN single point with band energies, 3 runs (44 atoms, 18 k-points): from 9 s (bands at 26 k-points) to 19 s (bands at 69 k-points) on 16 vCPUs (AMD EPYC), summing to 38 s.", "r²SCAN+SOC single point with band energies (44 atoms, 18 k-points, with a search for the band edges over many further k-points): 14 s on 16 vCPUs (AMD EPYC).", "Together these used 18 vCPU-minutes."]}}